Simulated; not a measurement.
{"formula": "Ti5N3H2", "space_group": "R-3m", "property": "Bader charges", "method": {"name": "r²SCAN, with Bader's analysis of the density", "program": "our DFT code", "known_error": "In our tests on over 100 crystals, our DFT code's and VASP's mean charges of an element differed by 0.01 e in the median, and by about 0.3 e at most, in perchlorates, where our DFT code's match a calculation with all the electrons."}, "notes": ["Sites are numbered by element in the order of the structure's list, and are given only where an element's atoms differ by 0.05 e or more.", "A Bader charge is not an oxidation state: in a salt it's usually smaller, and in an alloy it also counts how the atoms share the space.", "Our own script averages the atoms' charges, and gives any maximum of the density on a bond between two like atoms of a non-metal or metalloid to those atoms.", "Electrons between the atoms, as in an electride, count as an atom's unless the density has a maximum there."], "values": {"mean_charges_e": {"Ti": 1.48, "N": -1.89, "H": -0.88}, "charges_of_unlike_sites_e": {"Ti1": 1.81, "Ti2": 1.4, "Ti3": 1.4, "N1": -1.93, "N2": -1.87}, "mean_basin_volumes_Å3": {"Ti": 9.4, "N": 11.2, "H": 6.7}}, "structure": {"cell": {"a": 2.989, "c": 36.348}, "sites": [["Ti", "3a", 0, 0, 0], ["Ti", "6c", 0, 0, 0.1983], ["Ti", "6c", 0, 0, 0.3986], ["N", "3b", 0, 0, 0.5], ["N", "6c", 0, 0, 0.2995], ["H", "6c", 0, 0, 0.0997]], "relaxed_in": "r²SCAN", "starting_structure": "a calculated one, made by putting other elements into a structure from the Materials Project or the Crystallography Open Database and relaxing it with the learned potential PET-OMat"}, "ground_state": {"method": "r²SCAN", "program": "our DFT code", "energy_above_hull_meV_per_atom": 59, "magnetic_order": "none"}, "run_times": {"this_property": ["Our DFT code, r²SCAN single point with Bader charges (10 atoms, 1,323 k-points): 27 s on 4 vCPUs (Intel Xeon)."]}}